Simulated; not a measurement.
{"title": "Li dissolved in HfC", "series": ["Guests in HfC, between the sites", "Guests in HfC, on the Hf site", "Li in conducting carbides, between the sites", "Li in conducting carbides, on a metal's site"], "method": "Plane-wave PAW DFT in our DFT code, in a neutral periodic cell of the ideal crystal, of fixed size, at 0 K, with no zero-point energy or spin–orbit coupling. The learned potentials PET-MAD-S 1.6 and PET-OMat-S 1.0 proposed starting structures, and give none of the values. r²SCAN relaxed them with quicker settings: a 2×2×2 k-mesh, a smearing of 0.2 eV, coarser grids, larger cores for a host's late metals, and plane waves that fade out around 390 eV. r²SCAN's energies are single points at those structures, on a 5×5×5 mesh (interpolated from a coarser one) with that cutoff at 390 eV and a search for lower electronic and magnetic states, and are extrapolated from a smearing of 0.1 eV to none. PBEsol, RPBE and optB86b-vdW gave single points on the coarse mesh, with spin only where r²SCAN has moments and with those structures stretched to each one's own lattice, and take r²SCAN's correction for the mesh.", "definitions": "A solution energy is that of putting one guest atom in the crystal, and is positive where that costs energy. The guest comes from body-centred cubic Li. A removed host atom goes to a reservoir at either of two limits. Each is where the host meets that pure element (hexagonal close-packed Hf; diamond) or, if that comes first, where the other element's vacancies cost nothing. Each method has its own limits, which are named as in r²SCAN. These are outer bounds, which ignore antisites, the host's other compounds and any that the guest would form. A relaxation volume is by how much the defect would swell a free crystal, from the cell's pressure. The strain energy is roughly what that swelling would take off the solution energy, and hasn't been taken off. A route's highest saddle includes the making of any vacancy, and so is its activation energy in equilibrium, along its easiest direction. Routes and sites that aren't listed aren't compared, and may be lower.", "known_errors": "These solution energies haven't been checked against measurements. Interstitials' barriers in compounds haven't been checked against measurements. In compounds, activation energies were on average 51% off the measured ones, and 9 of 10 were too high. That misses our mark for the values. In tests, a final mesh 1.6 times as dense moved 9 solution energies by 0.03 eV on average (0.9% of their size, and 0.06 eV at most). Cells of twice the size moved 15 solution energies by 0.05 eV on average (1.4% of their size, and 0.19 eV at most). VASP in our DFT code's place moved 9 solution energies by 0.01 eV on average (0.3% of their size, and 0.03 eV at most).", "doubts": ["Some of these results are doubtful; see the notes after them."], "host": {"name": "HfC", "structure": "rock salt", "space_group": "Fm-3m (225)", "r²SCAN lattice constants, Å": [4.641, 4.641, 4.641], "r²SCAN bulk modulus, GPa": 245, "supercell": "128 sites, at least 13.13 Å from their images", "formation energy, eV per atom": {"r²SCAN": -1.14, "PBEsol": -1.0, "RPBE": -0.97, "optB86b-vdW": -1.05}, "r²SCAN mean Bader charges, e": {"Hf": 2.07, "C": -2.07}, "r²SCAN chemical potentials, in eV from the pure elements'": {"Hf-rich (where C vacancies cost nothing)": {"Hf": -0.84, "C": -1.44}, "C-rich": {"Hf": -2.28, "C": 0.0}}}, "sites": {"on the Hf site": {"solution energy, eV": {"against pure Hf": {"r²SCAN": 6.3, "PBEsol": 6.33, "RPBE": 5.83, "optB86b-vdW": 6.11}, "Hf-rich (where C vacancies cost nothing)": {"r²SCAN": 5.47, "PBEsol": 5.53, "RPBE": 5.0, "optB86b-vdW": 5.43}, "C-rich": {"r²SCAN": 4.02, "PBEsol": 4.32, "RPBE": 3.88, "optB86b-vdW": 4.02}}, "agreement": "r²SCAN, PBEsol, RPBE and optB86b-vdW put its value against pure Hf from 5.83 to 6.33 eV, a spread of 8% of r²SCAN's value.", "in r²SCAN": {"guest's nearest atoms' distances, Å": {"C": [2.4, 2.4, 2.4, 2.4, 2.41, 2.41]}, "guest's Bader charge, e": 0.88, "guest's Bader volume, Å³": 3.2, "guest's moment, μB": 0.0, "relaxation volume, Å³": -0.4, "those distances in the perfect crystal, Å": {"C": [2.32, 2.32, 2.32, 2.32, 2.32, 2.32]}, "guest's distance from the site, Å": 0.0, "largest move of a host atom, Å": 0.08, "strain energy of the fixed cell, eV": 0.0, "atoms around the guest (x y z from it, Å)": "C 2.40 0.00 0.00; C 0.00 2.40 0.00; C 0.00 0.00 -2.40; C 0.00 0.00 2.40; C 0.00 -2.41 0.00; C -2.41 0.00 0.00; Hf 2.29 2.29 0.00; Hf 0.00 2.29 -2.29; Hf 2.29 0.00 -2.29; Hf 2.29 -2.29 0.00; Hf 0.00 2.29 2.29; Hf -2.29 2.29 0.00; Hf 2.29 0.00 2.29; Hf -2.29 0.00 -2.29; Hf 0.00 -2.30 -2.29; Hf -2.29 0.00 2.29; Hf 0.00 -2.30 2.29; Hf -2.30 -2.30 0.00"}}, "added, as an interstitial": {"solution energy, eV": {"r²SCAN": 3.57, "PBEsol": 3.64, "RPBE": 3.64, "optB86b-vdW": 3.6}, "agreement": "r²SCAN, PBEsol, RPBE and optB86b-vdW put it from 3.57 to 3.64 eV, a spread of 2% of r²SCAN's value.", "in r²SCAN": {"form": "The guest lies off the sites, 2.01 Å from the nearest.", "guest's nearest atoms' distances, Å": {"C": [1.99, 1.99, 1.99, 2.0], "Hf": [2.19, 2.19, 2.19, 2.19]}, "guest's Bader charge, e": 0.77, "guest's Bader volume, Å³": 2.1, "guest's moment, μB": 0.0, "relaxation volume, Å³": 8.0, "atoms around the guest (x y z from it, Å)": "C -1.15 1.15 1.15; C 1.15 1.15 -1.15; C 1.15 -1.15 1.15; C -1.15 -1.15 -1.15; Hf -1.26 1.26 -1.26; Hf -1.26 -1.26 1.26; Hf 1.26 1.26 1.26; Hf 1.26 -1.26 -1.26", "strain energy of the fixed cell, eV": 0.03}}}, "compared": {"Hf-rich (where C vacancies cost nothing)": {"lowest of these sites": {"r²SCAN": "interstitial", "PBEsol": "interstitial", "RPBE": "interstitial", "optB86b-vdW": "interstitial"}, "each route's highest saddle over the guest on its lowest site, eV": {"as an interstitial": {"r²SCAN": 1.6, "PBEsol": 1.61, "RPBE": 1.5, "optB86b-vdW": 1.58}, "by Hf vacancies": {"r²SCAN": 12.54, "PBEsol": 12.27, "RPBE": 10.99, "optB86b-vdW": 12.49}}, "lowest of these routes": {"r²SCAN": "as an interstitial", "PBEsol": "as an interstitial", "RPBE": "as an interstitial", "optB86b-vdW": "as an interstitial"}}, "C-rich": {"lowest of these sites": {"r²SCAN": "interstitial", "PBEsol": "interstitial", "RPBE": "interstitial", "optB86b-vdW": "interstitial"}, "each route's highest saddle over the guest on its lowest site, eV": {"as an interstitial": {"r²SCAN": 1.6, "PBEsol": 1.61, "RPBE": 1.5, "optB86b-vdW": 1.58}, "by Hf vacancies": {"r²SCAN": 9.65, "PBEsol": 9.84, "RPBE": 8.75, "optB86b-vdW": 9.66}}, "lowest of these routes": {"r²SCAN": "as an interstitial", "PBEsol": "as an interstitial", "RPBE": "as an interstitial", "optB86b-vdW": "as an interstitial"}}}, "notes_on_the_results": {"doubts": ["The route by Hf vacancies has doubts, which its own record lists."]}, "run_times": ["r²SCAN relaxation of the perfect supercell, in our DFT code (128 atoms): 133 s on 16 vCPUs (AMD EPYC).", "r²SCAN single points at the full cutoff, on the fine mesh with a search for lower electronic states, and on the coarse mesh, in our DFT code (128 atoms): 695 s on 32 vCPUs (AMD EPYC).", "single points in PBEsol, RPBE, optB86b-vdW, in our DFT code (128 atoms): 339 s on 8 vCPUs (AMD EPYC).", "relaxations of a reference crystal or molecule in each functional, in our DFT code, 8 runs (2 to 8 atoms): 4 to 20 s each on 8 vCPUs (AMD EPYC).", "a search for single sites' forms with the learned potential PET-OMat-S 1.0, which only proposes structures (128 atoms): 65 s on 4 vCPUs (Intel Xeon).", "r²SCAN relaxations of one site, in our DFT code (128 atoms): 172 s on 8 vCPUs (Intel Xeon 6975P-C).", "r²SCAN single points at the full cutoff, on the fine mesh with a search for lower electronic states, and on the coarse mesh, in our DFT code, 3 runs (128 to 129 atoms): 36 to 38 s each on one H100.", "single points in PBEsol, RPBE, optB86b-vdW, in our DFT code, 2 runs (128 to 129 atoms): 18 to 21 s each on one H100.", "a search for forms and paths with the learned potential PET-OMat-S 1.0, which only proposes structures (129 atoms): 194 s on 8 vCPUs (Intel Xeon).", "a stretch of the search for the lowest path, which is many r²SCAN relaxations and elastic bands, in our DFT code (129 atoms): 52 s on one H100."]}